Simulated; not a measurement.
{"formula": "RbYHgTe3", "space_group": "Cmcm", "property": "relaxed structure and formation energy", "method": {"name": "r²SCAN+rVV10", "program": "dft"}, "notes": ["A learned potential took the relaxation's first steps, and DFT finished it. No distortion of lower symmetry was looked for, except any that an order of spins or orbitals brings, so the crystal may be unstable against one.", "The values with spin–orbit coupling rest on a further run, with no atom moved. All the others leave it out.", "The hull is built from a list of measured and predicted phases of these elements, in the same method. Most of those were relaxed by a learned potential and then loosely by DFT, which in a few left the potential's cell as it was.", "In our tests the cohesive energies of 22 transition metals missed by 0.4 eV per atom on average, and a compound carries its elements' errors in proportion.", "A label such as Te1 counts that element's sites, in the structure's order.", "Our list of phases has no other structure of this formula, so none was compared.", "The gap in r²SCAN+rVV10 is typically 20 to 30% too narrow, by our tests.", "With spin–orbit coupling a gap in r²SCAN+rVV10 is usually too narrow, so it needn't be nearer the real one than the gap without."], "values": {"formation_energy_eV_per_atom": -1.165, "energy_above_hull_meV_per_atom": 0, "cohesive_energy_eV_per_atom": 3.4, "band_gap_eV": 1.26, "gap_is_direct": true, "least_direct_gap_eV": 1.26, "density_g_per_cm3": 6.02, "volume_Å3_per_atom": 34.85, "magnetic_order": "none", "formation_energy_with_spin_orbit_eV_per_atom": -1.169, "band_gap_with_spin_orbit_eV": 1.05, "least_direct_gap_with_spin_orbit_eV": 1.05, "dimensions_of_bonding": 3, "is_polar": false, "nearest_neighbours_Å": {"Hg–Te": 2.79, "Y–Te": 3.11, "Rb–Te": 3.67}, "neighbours": {"Rb": "8 Te (2 at 3.67, 4 at 3.76 and 2 at 3.97 Å) and 2 Hg at 3.94 Å", "Y": "6 Te (4 at 3.11 and 2 at 3.15 Å) [YTe₆ octahedron, angles 85 to 95°]", "Hg": "4 Te (2 at 2.79 and 2 at 2.89 Å) [HgTe₄ tetrahedron, angles 101 to 119°]", "Te1": "2 Hg at 2.89 Å, 2 Y at 3.15 Å and 2 Rb at 3.67 Å", "Te2": "1 Hg at 2.79 Å, 2 Y at 3.11 Å and 3 Rb (2 at 3.76 and 1 at 3.97 Å)"}, "shortest_distances_of_other_pairs_Å": {"Y–Hg": 3.75}, "lowest_mixture_of_other_formulas": [{"formula": "RbYTe2", "space_group": "R-3m", "share_of_atoms": 0.667, "formation_energy_eV_per_atom": -1.66, "structure_is_by_analogy": true}, {"formula": "HgTe", "space_group": "F-43m", "share_of_atoms": 0.333, "formation_energy_eV_per_atom": -0.161, "structure_is_from": "the Materials Project"}], "energy_above_that_mixture_meV_per_atom": -4}, "structure": {"cell": {"a": 4.467, "b": 15.969, "c": 11.723}, "sites": [["Rb", "4c", 0, 0.2461, 0.25], ["Y", "4a", 0, 0, 0], ["Hg", "4c", 0, 0.5431, 0.25], ["Te", "4c", 0, 0.9286, 0.25], ["Te", "8f", 0, 0.3685, 0.5452]], "relaxed_in": "r²SCAN+rVV10", "before_relaxation": {"source": "a calculated one from the Alexandria database", "space_group": "Cmcm", "cell": {"a": 4.514, "b": 16.617, "c": 11.842}, "sites": [["Rb", "4c", 0, 0.2447, 0.25], ["Y", "4a", 0, 0, 0], ["Hg", "4c", 0, 0.5406, 0.25], ["Te", "4c", 0, 0.9291, 0.25], ["Te", "8f", 0, 0.3733, 0.5447]]}}, "notes_on_the_results": {"notes": ["Through its 6 Te, Y shares edges with 2 Y and 4 Hg, and corners with 2 Y (Y–Te–Y 137°). Through its 4 Te, Hg shares edges with 4 Y, and corners with 2 Hg (Hg–Te–Hg 101°). That count leaves out Rb.", "The formation energy is relative to bcc Rb, hcp Y (ferromagnetic in r²SCAN+rVV10, unlike the real metal; the moments lower that metal by about 40 meV per Y atom), solid Hg and trigonal Te.", "No moments survive from a start with parallel spins.", "The band gap is direct, at Γ."], "on_the_method": {"known_error": "On compounds with a large volume per atom in our tests, it missed measured formation enthalpies by 0.06 eV per atom and volumes by 1.7% on average. Its competing phases and elements may have used any of our builds. Put on one zero, their energies agreed within 0.13 meV per atom in nine of ten, but about one magnetic run in fifty ended in another state."}}, "run_times": {"relaxation_and_ground_state": ["The learned potential PET-MAD, first guess at the structure, which DFT may not use (12 atoms): 11 s on 4 vCPUs (AMD EPYC).", "r²SCAN+rVV10 single point, 3 runs (12 atoms): from 18 s (120 k-points) to 66 s (24 k-points, spin-polarised) on 4 vCPUs, summing to 1.9 min.", "r²SCAN+rVV10 relaxation (12 atoms, 24 k-points, 7 steps): 35 s on 4 vCPUs (Intel Xeon).", "r²SCAN+rVV10 single point with band energies (12 atoms, 24 k-points, bands at 49 k-points): 10 s on 16 vCPUs (AMD EPYC).", "r²SCAN+rVV10 single point with band energies (12 atoms, 24 k-points, bands at 4 k-points): 14 s on 4 vCPUs (AMD EPYC).", "r²SCAN+rVV10+SOC single point with band energies, 2 runs (12 atoms, 20 k-points): 13 s (with a search for the band edges over many further k-points) and 14 s (bands at 7 k-points) on 16 vCPUs (AMD EPYC).", "Together these used 21 vCPU-minutes."]}}